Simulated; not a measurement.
{"material": "amorphous Ti₄₈La₃₅Hf₁₇ oxide", "nominal_atomic_percent": {"Hf": 6.02, "La": 12.39, "O": 64.6, "Ti": 16.99}, "how_its_cells_were_made": "The learned potential PET-MAD-S 1.6 cooled 6 melts of about 99 atoms (starting temperature 3800 to 4200 K) at 84 to 91 K/ps, with its pressure corrected to DFT's, to 45% of their starting temperature, and then to 300 K in a few ps. VASP, in r²SCAN+rVV10 without spin, then relaxed each glass's atoms and volume at 0 K. Springs kept the hot anions from pairing. So fast a quench leaves more disorder than a real glass has, and the composition may really crystallise or unmix.", "cell": "Number 4 of 6. One cell's values scatter about the glass's.", "atoms_in_the_cell": {"Hf": 6, "La": 12, "O": 64, "Ti": 17}, "structure": {"method": "A learned potential's quench, last relaxed in r²SCAN+rVV10 by our DFT code.", "cubic_cell_side_angstrom": 10.918, "positions_angstrom": {"Hf": [[2.07, 1.59, 6.93], [7.87, 0.15, 4.64], [0.26, 0.3, 8.99], [2.22, 0.23, 3.98], [7.47, 5.12, 9.36], [2.38, 2.96, 9.86]], "La": [[7.9, 3.02, 1.5], [3.28, 0.19, 0.56], [10.61, 5.79, 1.4], [10.47, 3.36, 4.69], [2.81, 8.73, 6.71], [6.92, 3.33, 6.27], [8.55, 8.16, 10.17], [7.57, 0.56, 8.75], [2.9, 7.58, 2.65], [10.35, 10.5, 1.57], [10.55, 6.06, 7.81], [3.99, 6.72, 9.62]], "O": [[9.12, 7.33, 4.2], [9.06, 4.03, 8.57], [3.38, 5.1, 3.06], [0.72, 4.68, 6.26], [7.92, 10.47, 0.02], [0.24, 2.08, 7.79], [8.77, 4.76, 5.77], [2.4, 8.62, 9.3], [1.9, 6.78, 0.55], [0.85, 1.19, 5.21], [9.51, 1.4, 9.72], [7.02, 8.21, 1.16], [8.14, 5.51, 0.41], [0.42, 7.76, 6.18], [5.01, 9.66, 0.31], [1.11, 10.52, 7.15], [3.29, 0.34, 5.81], [1.37, 0.98, 2.32], [2.34, 0.93, 8.86], [1.65, 9.34, 1.17], [3.91, 5.05, 5.8], [7.06, 0.98, 6.39], [4.99, 2.34, 5.1], [10.16, 3.61, 0.39], [9.98, 9.96, 4.55], [5.13, 9.86, 7.02], [9.61, 8.15, 1.69], [4.9, 7.33, 7.29], [0.77, 6.94, 3.36], [5.4, 1.8, 7.88], [4.21, 1.98, 10.34], [4.31, 2.85, 2.7], [6.19, 4.9, 4.71], [6.24, 6.58, 10.16], [3.97, 4.43, 10.14], [0.58, 3.95, 2.71], [1.68, 9.29, 4.25], [6.9, 2.99, 10.03], [2.34, 6.26, 7.76], [6.92, 7.02, 5.79], [4.49, 6.4, 1.15], [7.21, 1.93, 3.66], [10.68, 7.08, 10.03], [10.71, 9.71, 10.27], [7.24, 9.16, 8.53], [0.9, 1.66, 10.68], [9.6, 10.64, 7.69], [0.87, 4.22, 9.27], [2.45, 3.05, 5.18], [4.12, 7.66, 4.76], [7.81, 10.01, 2.8], [8.82, 4.64, 3.15], [5.9, 4.41, 1.4], [5.96, 4.54, 8.14], [6.06, 0.98, 1.56], [7.61, 9.45, 5.79], [5.77, 10.87, 4.51], [2.35, 3.45, 0.94], [3.88, 0.12, 2.9], [3.0, 3.25, 7.84], [6.98, 6.67, 2.93], [8.37, 6.59, 8.41], [9.85, 1.76, 2.23], [9.28, 1.41, 5.49]], "Ti": [[0.52, 2.6, 1.55], [2.42, 4.73, 6.85], [6.6, 8.57, 6.96], [3.88, 3.74, 4.38], [8.14, 8.16, 2.76], [3.97, 4.39, 1.46], [6.36, 6.22, 1.14], [5.25, 3.05, 9.24], [1.19, 8.25, 10.58], [5.41, 1.38, 3.27], [7.95, 5.7, 4.42], [6.55, 10.12, 1.11], [10.3, 3.08, 9.45], [5.17, 6.49, 5.63], [5.22, 0.56, 6.21], [10.9, 8.11, 4.52], [10.43, 0.06, 6.07]]}}, "density": {"method": "The volume that VASP's r²SCAN+rVV10 gave after the learned potential's quench.", "known_error": "It was 4% from the measured density (root mean square) in 45 oxide glasses and dense films.", "g_per_cm3": 5.84}, "thermal_conductivity": {"method": "Calculated by the harmonic theory of Allen and Feldman, in r²SCAN+rVV10 without spin, by our plane-wave PAW DFT code. That relaxed the cell's atoms again at its volume, to 0.003 eV/Å, and found its force constants by perturbation theory, at 500 eV and Γ. They were interpolated to 4×4×4 wavevectors, with the long-ranged forces of the Born charges. A mode's diffusivity sums its couplings to the others by the heat flux, and we gave that sum's delta function a Gaussian's standard deviation of 1.1 meV, which is four spacings of the lower half of the modes. The modes have Bose–Einstein statistics, and the structure is frozen at every temperature. Anharmonicity, the long free paths of sound waves, any electrons' heat and a film's interfaces are left out.", "known_error": "It usually reads low, and it failed its check on films. For about 55 bulk oxide glasses at room temperature, it gave a median 0.8 of the measured value, and 0.65 to 1.1 for eight in ten. About a quarter of those were measured as diffusivities, which we multiplied by our own heat capacities. For 19 oxide and nitride films the median was 0.8 too, but that range was 0.5 to 1.6, and it predicted the changes between one laboratory's films no better than assuming none. In–Zn and In–Ga–Zn oxides read 0.45 to 0.75, and no oxide of Hf or Zr could be checked. Other temperatures are nearly unchecked, and the cold values can be much lower still, as Si₃N₄'s was at 100 K.", "at_300_k_w_per_m_k": 0.79, "along_x_y_and_z_at_300_k_w_per_m_k": [0.807, 0.776, 0.787], "by_temperature_w_per_m_k": {"100 K": 0.375, "150 K": 0.528, "200 K": 0.645, "250 K": 0.729, "300 K": 0.79, "400 K": 0.866, "500 K": 0.908, "600 K": 0.934}}, "dielectric_response": {"method": "Perturbation theory in r²SCAN+rVV10 by our DFT code, on a shifted 2×2×2 mesh, with the ions' part from the harmonic modes at Γ. One soft mode can dominate that part in a cell.", "known_error": "These weren't themselves checked against measurements. In 356 oxide cells both constants were a median 2% above those of a method in VASP, whose static constant erred by about 25% against measured oxides. That one was 1.6 to 1.8 times too high for five of nine films with much La or Zr, and only 0.4 to 0.6 of the four highest measured constants, those of Nb₂O₅, SrTa₂O₆, LaLuO₃ and a bismuth borate.", "electronic_dielectric_constant": 4.66, "static_dielectric_constant": 24.5, "mean_born_charges_e": {"Hf": 4.83, "La": 4.38, "O": -2.51, "Ti": 4.66}}, "run_times": ["r²SCAN+rVV10 relaxation, perturbation theory with a field and Allen–Feldman sums in our DFT code (99 atoms): 772 s on 16 vCPUs (AMD EPYC)."]}